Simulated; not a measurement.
{"formula": "Li5AgSe3", "space_group": "C2/c", "property": "effective masses", "method": {"name": "r²SCAN without spin–orbit coupling or phonons, as the bare bands' conductivity masses, averaged over each edge's carriers at 300 K", "program": "The DFT code and BoltzTraP2 26.3.1", "known_error": "In our tests against HSE06 with spin–orbit coupling, r²SCAN's mean masses were 8% off for the electrons of 12 semiconductors and 13% off for the holes of nine, which were mostly too light."}, "notes": ["A carrier's mass is the harmonic mean over directions.", "The distance to the next band is the least at one k-point, among the states within 0.1 eV of the edge.", "The remaining notes are on the crystal's structure and ground state.", "r²SCAN puts Cu's and Ag's filled d levels too high, so such a compound's gap is typically 0.6 to 1.1 eV too narrow, and can close."], "values": {"electron_mass_mₑ": 0.28, "electron_masses_by_direction_mₑ": {"at 9° from the normal to the ab plane": 0.24, "across that direction": 0.3}, "electron_density_of_states_mass_mₑ": 0.27, "effective_density_of_conduction_states_at_300_K_per_cm3": 3.4e+18, "conduction_bottom_at": "Γ", "distance_to_the_next_conduction_band_eV": 0.56, "hole_mass_mₑ": 0.81, "hole_masses_by_direction_mₑ": {"along c": 0.38, "along b": 1.2, "normal to the bc plane": 5.4}, "hole_density_of_states_mass_mₑ": 1.4, "effective_density_of_valence_states_at_300_K_per_cm3": 4.2e+19, "valence_top_at": "Γ", "distance_to_the_next_valence_band_eV": 0.01}, "structure": {"cell": {"a": 13.598, "b": 6.074, "c": 8.556, "beta": 108.38}, "sites": [["Li", "4e", 0, 0.2413, 0.25], ["Li", "8f", 0.1631, 0.2569, 0.5868], ["Li", "8f", 0.1655, 0.2464, 0.078], ["Ag", "4e", 0, 0.7263, 0.25], ["Se", "4a", 0, 0, 0], ["Se", "8f", 0.173, 0.4858, 0.3366]], "relaxed_in": "r²SCAN", "starting_structure": "a calculated one from the Alexandria database"}, "ground_state": {"method": "r²SCAN", "program": "dft", "energy_above_hull_meV_per_atom": 9, "magnetic_order": "none"}, "run_times": {"this_property": ["r²SCAN single point with band energies, 5 runs (18 atoms, 30 k-points): from 14 s (bands at 58 k-points) to 32 s (bands at 277 k-points) on 16 vCPUs (Intel Xeon), summing to 1.8 min.", "r²SCAN single point with band energies (18 atoms, 30 k-points, bands at 18 k-points): 21 s on 4 vCPUs (Intel Xeon).", "BoltzTraP2, band interpolation and Boltzmann transport (18 atoms, 4 bands, 587 irreducible k-points): 25 s on 4 vCPUs (AMD EPYC).", "Together these used 32 vCPU-minutes."]}}